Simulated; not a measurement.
{"property": "hyperfine couplings of a paramagnetic defect, as ESR and ENDOR would see them", "host": "4H-SiC", "formula": "SiC", "defect": "B on a site of Si next to an interstitial C", "symbol": "B_Si–C_i", "charge": 0, "spin_S": "1/2", "lies_on": "the hexagonal site of Si", "method": "Every coupling is calculated by DFT, and not measured, in the plane-wave PAW program VASP 6.6.1 (a patched build), with the tensors as in Szász, Hornos, Marsman and Gali (Phys. Rev. B 88, 075202). Each is under its method's name: the screened hybrid HSE06; DD-PBE0, an unscreened hybrid with a share of 1/ε∞ = 0.151 of exact exchange (with ε∞ from r²SCAN in our DFT code); the meta-GGA r²SCAN; or the GGA PBEsol. With less exact exchange a trapped carrier tends to spread further. The cell has 160 sites, on r²SCAN's lattice from our DFT code, with the Γ point alone, a cutoff of 400 eV and the PAW files B, C and Si_GW. The starting structure and the spin came from an earlier search over sites, shapes and spins, in r²SCAN and HSE06 in our DFT code. HSE06 relaxed it at that spin, aiming at forces under 0.05 eV/Å. Each method was then made self-consistent at that one structure and spin, from HSE06's orbitals. To show the one k-point's error, which is probably smaller in the hybrids, PBEsol was also run on a 2×2×2 Monkhorst–Pack mesh. The contact term includes VASP's perturbative term for the core's polarisation at B and C, which VASP finds with a GGA's potential in every method. It leaves out the frozen core's polarisation at Si. The calculation is scalar-relativistic, with no spin–orbit coupling, and so has no g shift and no orbital term. It has no vibrations either. Nuclear spins, moments and abundances are from EasySpin's table, after Stone (IAEA INDC(NDS)-0658 and 0650).", "lab_check": "For nuclei other than transition-metal guests' own, the method passed its check against 73 measured couplings of 45 centres: HSE06's median error in a coupling's size was 7%, with 65 within 30%. DD-PBE0's was 7%, r²SCAN's 10% and PBEsol's 19%. HSE06's median error in 16 measured quadrupole couplings' sizes was 8%, and 58 of 71 centres had the point group of their source's model. Signs weren't checked, and many of the measured values were read from abstracts or from others' tables. Another 8 measured centres have no finished calculation.", "known_error": "In tests in HSE06 on a few centres, the largest coupling of the atom with the most spin changed by up to 7% in a cell twice as large (5 centres, in SiC, AlN, Si₃N₄ and HfO₂), by up to 3% with a higher cutoff and finer grids (9 centres), and by under 1% when relaxed further (10). In the first two of those tests, weaker couplings changed by up to 11% and 6%. All of those were at the Γ point. For five more centres in smaller cells of InGaZnO₄, In₂O₃ and ZnO, three of them at a mean-value point, the higher cutoff and finer grids changed none by over 4%. In narrower gaps the spin reaches further, and the errors are larger: for Se⁺ in Si, in PBEsol, 512 sites on a mesh changed the nearest Si's coupling by about 20%, and a weaker one by over a factor of two. Each PAW file was tested on a few small radicals or free ions, against all-electron X2C in PySCF in the same functional, with the coupling's operator by our own code. Each isotope below has VASP's error in a for the worst test with s-like spin, and for the worst with pure p or d spin, whose a comes from polarisation alone, where there was such a test. Those errors are percentages of the all-electron HSE06 value, and a positive one lies on the side away from zero. With p or d spin, much of r²SCAN's and PBEsol's difference from HSE06 in a is this error in the core's treatment, so b and the atoms' spins compare the functionals more fairly. The field gradients weren't tested in that way. Quadrupole couplings of B, Zn, Ga, Ge and In may be somewhat off. Searching 61 defects again, with three times the random moves, found a lower state at 7 of their 183 stable charges (4%).", "definitions": "Couplings are for H = S·A·I, with the state's whole spin S, and include the sign of the isotope's magnetic moment. The isotropic part a is the contact term. The axial part b is half of the dipolar principal value of largest size, so an axial tensor has a + 2b along its axis and a − b across it. At g = 2, 28.0 MHz splits a line by 1 mT. Vzz is the electric field gradient's principal value of largest size, and η is |Vxx − Vyy|/|Vzz|. In the methods other than HSE06, b and Vzz are from the principal values whose axes lie nearest to HSE06's. An atom's spin is the net spin, in electrons, of all the space that is nearer to it than to any other atom, so a vacancy's is shared among its neighbours. The parts by angular momentum are those within its PAW sphere, which misses much of a diffuse orbital and can take in some of a neighbour's. Places are in Å from the defect's middle. They and the axes are in the Cartesian frame of the primitive cell below. A small v is a vacancy.", "structure_in_HSE06": {"in_words": "One B lies 0.71 Å from a 4-fold site of Si, with 3 C at 1.46 to 1.58 Å. One C lies 0.75 Å from a 4-fold site of Si, with 1 B at 1.46 Å and 2 C at 1.52 Å. Those two atoms are 1.46 Å apart.", "atoms_as_element_x_y_z_spin": ["B -0.51 -0.30 -0.43 0.00", "C 0.51 0.30 0.43 0.59", "C 0.15 0.09 1.89 0.01", "C 1.57 0.91 -0.47 0.03", "C -0.15 -1.80 -0.74 0.03", "C -1.64 0.77 -0.74 0.03", "Si 1.62 0.93 2.59 0.00"]}, "spin_on_all_atoms_by_element": {"HSE06": {"B": -0.01, "C": 0.79, "Si": 0.22}, "DD-PBE0": {"B": 0.0, "C": 0.78, "Si": 0.23}, "r²SCAN": {"B": -0.01, "C": 0.79, "Si": 0.22}, "PBEsol": {"B": 0.0, "C": 0.74, "Si": 0.26}, "PBEsol on the mesh": {"B": 0.0, "C": 0.73, "Si": 0.27}}, "isotopes": {"¹³C": {"I": "1/2", "γ/2π_MHz/T": 10.708, "natural_abundance_percent": 1.07, "tests_on_radicals": {"with s-like spin": {"all_electron_a_in_HSE06_MHz": 288, "VASP's_error_percent": {"HSE06": 1, "r²SCAN": 9, "PBEsol": 5}}, "with pure p spin": {"all_electron_a_in_HSE06_MHz": 83.2, "VASP's_error_percent": {"HSE06": 5, "r²SCAN": 40, "PBEsol": 19}}, "VASP's_error_in_b_in_HSE06_percent": 3}}, "¹¹B": {"I": "3/2", "γ/2π_MHz/T": 13.663, "Q_barn": 0.04059, "natural_abundance_percent": 80.1, "tests_on_radicals": {"with s-like spin": {"all_electron_a_in_HSE06_MHz": 375, "VASP's_error_percent": {"HSE06": 1, "r²SCAN": 2, "PBEsol": 4}}, "with pure p spin": {"all_electron_a_in_HSE06_MHz": -22.0, "VASP's_error_percent": {"HSE06": 99, "r²SCAN": -81, "PBEsol": 5}}, "VASP's_error_in_b_in_HSE06_percent": 2}}, "²⁹Si": {"I": "1/2", "γ/2π_MHz/T": -8.465, "natural_abundance_percent": 4.6832, "tests_on_radicals": {"with s-like spin": {"all_electron_a_in_HSE06_MHz": -416, "VASP's_error_percent": {"HSE06": 1, "r²SCAN": -5, "PBEsol": 2}}, "with pure p spin": {"all_electron_a_in_HSE06_MHz": -145, "VASP's_error_percent": {"HSE06": 3, "r²SCAN": -15, "PBEsol": 8}}, "VASP's_error_in_b_in_HSE06_percent": -1}}}, "about_the_shells": "No symmetry was imposed on the runs. The approximate point group has those of the crystal's operations that keep the nearby atoms within 0.07 Å (0.2 Å in a flexible network, if its bonds match), and the main spins and their couplings within 15%, in HSE06 or on a mesh if one was run. Spins and tensors are averaged over it, since the supercell and its k-point often have less symmetry than the defect. Where they split like nuclei by more than that, the group found is too low. A shell is the nuclei of one element that lie about as far from the defect's middle and whose principal values match within about 5% of the largest, by symmetry or by chance. Its values are their mean, and its place, neighbours and axis are those of one of them. Only the defect's own atoms, those with the most spin and the most strongly coupled are given, and none that lies nearly as close to the defect's image in the next cell. The values are for one frozen structure, whose spin can be gathered on fewer atoms than ESR finds. A real centre that hops or tunnels between like distortions shows their average, and one on another of the host's sites may differ.", "approximate_point_group": "Cs", "shells": [{"nucleus": "¹³C", "count": 1, "role": "the defect's own and the one with the most spin in HSE06", "place_Å": "0.51 0.30 0.43", "neighbours": "1 B at 1.46 Å and 2 C at 1.52 Å", "spin_on_each_atom": {"HSE06": 0.594, "DD-PBE0": 0.569, "r²SCAN": 0.6, "PBEsol": 0.495, "PBEsol on the mesh": 0.489}, "spin_in_its_sphere_in_HSE06": {"s": 0.023, "p": 0.334}, "isotropic_a_MHz": {"HSE06": 84.9, "DD-PBE0": 74.1, "r²SCAN": 138, "PBEsol": 52.3, "PBEsol on the mesh": 51.8}, "core's_part_of_a_in_HSE06_MHz": -72.2, "axial_b_MHz": {"HSE06": 61.0, "DD-PBE0": 59.0, "r²SCAN": 63.8, "PBEsol": 51.2, "PBEsol on the mesh": 50.6}, "principal_values_in_HSE06_MHz": [207, 25.0, 22.9], "axis_of_b_in_HSE06": "-0.50 0.87 0.00"}, {"nucleus": "¹¹B", "count": 1, "role": "the defect's own", "place_Å": "-0.51 -0.30 -0.43", "from_the_nearest_atom_with_the_most_spin_Å": 1.46, "neighbours": "3 C at 1.46 to 1.58 Å", "spin_on_each_atom": {"HSE06": -0.005, "DD-PBE0": -0.003, "r²SCAN": -0.009, "PBEsol": 0.0, "PBEsol on the mesh": 0.0}, "spin_in_its_sphere_in_HSE06": {"s": -0.005, "p": -0.012}, "isotropic_a_MHz": {"HSE06": -24.6, "DD-PBE0": -22.3, "r²SCAN": -26.9, "PBEsol": -17.2, "PBEsol on the mesh": -16.9}, "core's_part_of_a_in_HSE06_MHz": 1.95, "axial_b_MHz": {"HSE06": -1.63, "DD-PBE0": -1.64, "r²SCAN": -1.58, "PBEsol": -1.61, "PBEsol on the mesh": -1.57}, "principal_values_in_HSE06_MHz": [-27.9, -24.5, -21.4], "quadrupole_coupling_eQVzz/h_MHz": {"HSE06": 5.33, "DD-PBE0": 5.25, "r²SCAN": 5.3, "PBEsol": 4.98, "PBEsol on the mesh": 4.97}, "η_in_HSE06": 0.23}, {"nucleus": "²⁹Si", "count": 2, "place_Å": "0.02 -1.75 2.48", "from_the_nearest_atom_with_the_most_spin_Å": 2.94, "neighbours": "4 C at 1.87 to 1.94 Å", "spin_on_each_atom": {"HSE06": 0.034, "DD-PBE0": 0.034, "r²SCAN": 0.035, "PBEsol": 0.033, "PBEsol on the mesh": 0.033}, "spin_in_its_sphere_in_HSE06": {"s": 0.009, "p": 0.016, "d": 0.001}, "isotropic_a_MHz": {"HSE06": -85.1, "DD-PBE0": -84.9, "r²SCAN": -89.7, "PBEsol": -82.7, "PBEsol on the mesh": -86.1}, "axial_b_MHz": {"HSE06": -5.62, "DD-PBE0": -5.54, "r²SCAN": -5.55, "PBEsol": -5.27, "PBEsol on the mesh": -5.0}, "principal_values_in_HSE06_MHz": [-96.4, -79.6, -79.4], "axis_of_b_in_HSE06": "0.15 0.95 -0.28"}, {"nucleus": "²⁹Si", "count": 2, "place_Å": "3.12 0.00 0.03", "from_the_nearest_atom_with_the_most_spin_Å": 2.65, "neighbours": "4 C at 1.86 to 1.89 Å", "spin_on_each_atom": {"HSE06": 0.032, "DD-PBE0": 0.032, "r²SCAN": 0.031, "PBEsol": 0.033, "PBEsol on the mesh": 0.033}, "spin_in_its_sphere_in_HSE06": {"s": 0.008, "p": 0.008, "d": 0.005}, "isotropic_a_MHz": {"HSE06": -72.5, "DD-PBE0": -72.2, "r²SCAN": -75.2, "PBEsol": -71.6, "PBEsol on the mesh": -66.6}, "axial_b_MHz": {"HSE06": -3.44, "DD-PBE0": -3.35, "r²SCAN": -3.53, "PBEsol": -3.03, "PBEsol on the mesh": -2.98}, "principal_values_in_HSE06_MHz": [-79.4, -69.5, -68.6], "axis_of_b_in_HSE06": "0.64 -0.56 0.53"}, {"nucleus": "¹³C", "count": 2, "place_Å": "-0.15 -1.80 -0.74", "from_the_nearest_atom_with_the_most_spin_Å": 2.49, "neighbours": "1 B at 1.58 Å and 3 Si at 1.86 to 1.95 Å", "spin_on_each_atom": {"HSE06": 0.035, "DD-PBE0": 0.035, "r²SCAN": 0.036, "PBEsol": 0.035, "PBEsol on the mesh": 0.034}, "spin_in_its_sphere_in_HSE06": {"s": 0.007, "p": 0.017}, "isotropic_a_MHz": {"HSE06": 47.4, "DD-PBE0": 47.2, "r²SCAN": 50.4, "PBEsol": 47.5, "PBEsol on the mesh": 47.2}, "core's_part_of_a_in_HSE06_MHz": -2.34, "axial_b_MHz": {"HSE06": 3.33, "DD-PBE0": 3.29, "r²SCAN": 3.44, "PBEsol": 3.14, "PBEsol on the mesh": 3.05}, "principal_values_in_HSE06_MHz": [54.1, 44.3, 43.9], "axis_of_b_in_HSE06": "0.35 0.77 0.53"}, {"nucleus": "¹³C", "count": 1, "place_Å": "0.15 0.09 1.89", "from_the_nearest_atom_with_the_most_spin_Å": 1.52, "neighbours": "1 C at 1.52 Å and 3 Si at 1.84 to 1.94 Å", "spin_on_each_atom": {"HSE06": 0.009, "DD-PBE0": 0.012, "r²SCAN": 0.003, "PBEsol": 0.022, "PBEsol on the mesh": 0.02}, "spin_in_its_sphere_in_HSE06": {"s": -0.004, "p": -0.015}, "isotropic_a_MHz": {"HSE06": -24.3, "DD-PBE0": -21.6, "r²SCAN": -22.3, "PBEsol": -15.9, "PBEsol on the mesh": -15.7}, "core's_part_of_a_in_HSE06_MHz": 2.55, "axial_b_MHz": {"HSE06": -0.95, "DD-PBE0": -1.06, "r²SCAN": -0.69, "PBEsol": -1.38, "PBEsol on the mesh": -1.29}, "principal_values_in_HSE06_MHz": [-26.2, -23.9, -22.8], "axis_of_b_in_HSE06": "0.74 0.43 0.52"}, {"nucleus": "¹³C", "count": 1, "place_Å": "1.57 0.91 -0.47", "from_the_nearest_atom_with_the_most_spin_Å": 1.52, "neighbours": "1 C at 1.52 Å and 3 Si at 1.86 to 1.99 Å", "spin_on_each_atom": {"HSE06": 0.025, "DD-PBE0": 0.028, "r²SCAN": 0.019, "PBEsol": 0.036, "PBEsol on the mesh": 0.034}, "spin_in_its_sphere_in_HSE06": {"s": -0.003, "p": -0.005}, "isotropic_a_MHz": {"HSE06": -21.3, "DD-PBE0": -19.4, "r²SCAN": -19.1, "PBEsol": -14.9, "PBEsol on the mesh": -14.6}, "core's_part_of_a_in_HSE06_MHz": 0.27, "axial_b_MHz": {"HSE06": 2.69, "DD-PBE0": 2.73, "r²SCAN": 2.53, "PBEsol": 2.9, "PBEsol on the mesh": 2.7}, "principal_values_in_HSE06_MHz": [-24.9, -23.1, -15.9], "axis_of_b_in_HSE06": "-0.50 0.87 0.00"}, {"nucleus": "¹³C", "count": 2, "place_Å": "4.63 0.88 -0.64", "from_the_nearest_atom_with_the_most_spin_Å": 4.29, "neighbours": "4 Si at 1.87 to 1.89 Å", "spin_on_each_atom": {"HSE06": 0.012, "DD-PBE0": 0.012, "r²SCAN": 0.012, "PBEsol": 0.013, "PBEsol on the mesh": 0.013}, "spin_in_its_sphere_in_HSE06": {"s": 0.002, "p": 0.005}, "isotropic_a_MHz": {"HSE06": 11.1, "DD-PBE0": 11.4, "r²SCAN": 12.0, "PBEsol": 12.5, "PBEsol on the mesh": 16.6}, "core's_part_of_a_in_HSE06_MHz": -0.92, "axial_b_MHz": {"HSE06": 1.21, "DD-PBE0": 1.24, "r²SCAN": 1.24, "PBEsol": 1.27, "PBEsol on the mesh": 1.19}, "principal_values_in_HSE06_MHz": [13.5, 9.86, 9.82], "axis_of_b_in_HSE06": "0.93 0.21 -0.29"}], "agreement_between_methods": {"about": "Each is against HSE06. The overlap is 1 − Σ|s − s′|/Σ(|s| + |s′|) over all atoms, and is 1 where their spins are the same. The counts and the mean are over the shells above that have a principal value of 5 MHz or more in HSE06, and the mean is of the changes' sizes, in the principal value whose axis lies nearest to that of HSE06's largest.", "DD-PBE0": {"overlap_of_the_atoms'_spins": 0.98, "shells_with_the_same_sign_of_a": "8 of 8", "same_strongest_shell": true, "mean_change_in_the_largest_principal_value_percent": 4}, "r²SCAN": {"overlap_of_the_atoms'_spins": 0.98, "shells_with_the_same_sign_of_a": "8 of 8", "same_strongest_shell": true, "mean_change_in_the_largest_principal_value_percent": 10}, "PBEsol": {"overlap_of_the_atoms'_spins": 0.9, "shells_with_the_same_sign_of_a": "8 of 8", "same_strongest_shell": true, "mean_change_in_the_largest_principal_value_percent": 15}}, "host_crystal": {"space_group": "P6_3mc", "primitive_cell_Å": ["3.0779 0.0000 0.0000", "-1.5390 2.6655 0.0000", "0.0000 0.0000 10.0772"], "supercell_matrix": [[0, 4, 0], [2, -1, -1], [-5, -2, 0]], "nearest_image_Å": 12.3}, "run_times": ["a rough start in PBEsol or PBEsol+U, an HSE06 relaxation, and the couplings in HSE06 and then in the three other methods, and in PBEsol on a mesh, in VASP (161 atoms): 3,435 s on 16 vCPUs (AMD EPYC)."]}